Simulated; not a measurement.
{"formula": "La3NiIr", "space_group": "C2/m", "property": "plasma frequency and Fermi velocity", "method": {"name": "r²SCAN", "program": "The DFT code and BoltzTraP2 26.3.1", "known_error": "In our tests on 28 metals, its plasma frequencies missed the measured ones by 13% in the median and were mostly too high, most of all in the magnets Fe and FeSn, at 1.7 and 2.6 times the measured."}, "notes": ["BoltzTraP2 interpolated the bands from 574 irreducible k-points. The sums over the Fermi surface are at 300 K, without spin–orbit coupling. The plasma frequency is Drude's, unscreened. All electrons are taken to have one mean free path λ, which isn't calculated. Correlations that make electrons heavier are left out."], "structure": {"cell": {"a": 14.397, "b": 4.308, "c": 9.794, "beta": 105.37}, "sites": [["La", "4i", 0.0428, 0, 0.3007], ["La", "4i", 0.3171, 0, 0.3757], ["La", "4i", 0.358, 0, 0.9995], ["Ni", "4i", 0.3219, 0, 0.6885], ["Ir", "4i", 0.1635, 0, 0.8103]], "relaxed_in": "r²SCAN", "starting_structure": "a calculated one from the Alexandria database"}, "values": {"plasma_frequency_eV": 2.54, "rms_fermi_velocity_1e5_m_per_s": 3.16, "resistivity_times_mean_free_path_1e-16_ohm_m2": 25.2, "lowest_plasma_frequency_eV": 2.28, "highest_plasma_frequency_eV": 2.92, "resistivity_times_mean_free_path_along_best_axis_1e-16_ohm_m2": 19.8, "resistivity_times_mean_free_path_along_worst_axis_1e-16_ohm_m2": 29.6}, "ground_state": {"method": "r²SCAN", "program": "dft", "energy_above_hull_meV_per_atom": 49, "magnetic_order": "none"}, "notes_on_the_results": {"notes": ["The plasma frequency is 2.92 eV at 9° from a, 2.38 along b and 2.28 at 9° from the normal to the ab plane, with a root mean square of 2.54. On their own k-mesh, these sums have 0.73 states per eV and atom at the Fermi level.", "The resistivity times λ is 19.8 × 10⁻¹⁶ Ω m² at 12° from a, 28.8 along b and 29.6 at 12° from the normal to the ab plane, with a harmonic mean of 25.2."]}, "run_times": {"this_property": ["r²SCAN single point with band energies, 5 runs (10 atoms, 180 k-points): from 19 s (bands at 82 k-points) to 35 s (bands at 574 k-points) on 16 vCPUs (AMD EPYC), summing to 2.2 min.", "BoltzTraP2, band interpolation and Boltzmann transport, 3 runs (10 atoms, 7 bands): from 3 s (82 irreducible k-points) to 4 s (574 irreducible k-points) on 4 vCPUs (AMD EPYC), summing to 11 s.", "Together these used 35 vCPU-minutes."]}}